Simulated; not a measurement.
{"material": "amorphous SiO₂/largely crystalline HfO₂ with an oxide layer of 75% Dy and 25% Ge", "family": "dipole layers between amorphous silica and largely crystalline hafnia", "design": {"dopant": "Ge", "codopant": "Dy", "share": 75}, "added_cations_1e14_per_cm2": {"Dy": 5.44, "Ge": 1.81}, "method": "Learned potentials made this structure. NEP89 quenched the two films, and PET-MAD relaxed them, and then, with every mass set to 25 u, melted the middle of the stack at 5000 K, held it at 3200 K for 4.5 ps, cooled it to 1400 K in 9 ps and then to 100 K, and relaxed it. r²SCAN in our DFT code at 500 eV (PAW, Γ point, dipole correction) then relaxed it for up to 12 steps, towards 0.12 eV/Å. Atoms tagged 0 stayed where the potentials put them, and those tagged 2 moved as one body. The undoped stacks' and crystalline oxides' values were calculated beforehand in our DFT code, with the same PAW files. A threshold shift is the vacuum step of a blank, which is the same stack with a layer of HfO₂, less this stack's. The learned potential is poor for open 4f shells, so it melted Y in place of Dy, and only the DFT relaxation tells the two apart. There Dy is trivalent, with its 4f electrons held in the core, so their levels are left out of the gap.", "check_against_measurements": "This method missed its check: for six elements, differences between mean shifts were 0.32 V off, where 0.25 was allowed and predicting no change gives 0.44. That supports a large change's direction, and not its size. The other quantities are unchecked. Measured with Dy alone, in other stacks: about −0.25 V from a 1 nm cap, of which an unknown share reached the interface (Van Elshocht et al., Journal of Vacuum Science and Technology B 27, 209, 2009). No measured shift was compared for Ge.", "limits": "There is no silicon channel, gate metal or fixed charge, and the layer was put at the interface by hand. The potentials have no explicit long-range electrostatics. PET-MAD's energies favour large dipoles more than r²SCAN's do, so it probably exaggerates differences between layers. The slab's free faces can set its gap. The melt's height is fixed by an assumed volume for each oxide, which the added thickness mostly repeats.", "note": "This is one small glass. Its step scatters from glass to glass by 0.6 to 1.2 V, depending on the layer, so only the mean of many is a prediction. A state's shares are as our DFT code divides it among the atoms, and another division would give other shares.", "caution": "Some of these results are doubtful; see the notes after them.", "zero_of_the_shifts": "The blank only adds HfO₂ to HfO₂, which should shift nothing, yet its vacuum step lies 0.26 ± 0.05 V from that of the stack with no layer, for an unknown cause. So the zero of these shifts is unsure by about that much, and those from the blank were mostly more negative than the measured ones.", "threshold_shift_of_all_cells_V": {"mean": -0.312, "standard_error": 0.073, "cells": 125, "mean_from_the_stack_with_no_layer": -0.043}, "r2SCAN": {"vacuum_step_hafnia_less_silica_eV": -2.614, "slab_gap_eV": 3.19, "highest_filled_state_shares": {"O": 0.96, "Si": 0.03, "Hf": 0.0, "Dy": 0.01, "Ge": 0.0}, "lowest_empty_state_shares": {"O": 0.42, "Si": 0.0, "Hf": 0.58, "Dy": 0.01, "Ge": 0.0}, "threshold_shift_V": 1.88, "largest_force_left_eV_per_angstrom": 1.229, "dopants": {"Dy": {"effective_coordination_number": 4.94, "oxygen_bond_angstrom": 2.245, "share_of_its_oxygens_on_Si": 0.43, "share_of_its_oxygens_on_Hf": 0.54}, "Ge": {"effective_coordination_number": 3.92, "oxygen_bond_angstrom": 1.764, "share_of_its_oxygens_on_Si": 0.12, "share_of_its_oxygens_on_Hf": 0.38}}, "Si_O_Si_bridges": 42, "oxygens_on_one_Si": 12, "O_O_bonds": 0}, "structure_from_the_learned_potentials": {"cell_angstrom": [10.5, 10.5, 29.0], "elements": "O O Si O O O O O O O Si O O O Si Si O O Si Si O O Si Si O O Si O Si Si O Si Si Si Si Si O Si Si O Si O Si O O O O O Si O O O O O O Si O O O O O O O Si O O Si O O O O O O Hf Hf Hf O O O Hf O O O O O Hf O O O Hf Hf Hf O O O Hf O O O O O Hf O O O O O O O Hf O O O O Hf O Hf O O Hf Hf O O O Hf O O O O O Hf O Hf Hf Hf Hf O Hf O O O Hf O Hf O O Dy Ge O O Dy Dy O Ge O O O Dy O Dy O O O O Dy", "tags": "101000101101001011110110100000111000111111111010111100001000001000010111221122212111221111121222212112122121221211111212211122222221111211122221111111111111111111111", "positions_angstrom": [[8.441, 8.838, 9.897], [10.096, 2.97, 5.966], [1.199, 9.633, 11.11], [10.276, 7.886, 8.089], [8.275, 9.634, 7.446], [0.673, 5.413, 7.208], [8.332, 4.487, 10.365], [6.567, 9.819, 5.301], [1.144, 6.359, 9.671], [0.719, 0.502, 11.865], [7.968, 6.648, 6.315], [2.229, 5.296, 11.904], [10.433, 0.871, 7.511], [6.603, 4.826, 8.307], [6.478, 7.04, 11.811], [10.237, 1.318, 5.956], [4.292, 4.371, 13.199], [9.517, 1.911, 13.384], [9.727, 1.149, 11.994], [1.643, 5.017, 10.432], [8.426, 7.992, 5.459], [3.24, 2.328, 11.023], [5.354, 5.354, 13.915], [3.906, 7.888, 7.865], [2.671, 9.083, 11.467], [9.047, 0.356, 5.332], [1.273, 0.52, 8.342], [5.052, 3.951, 6.486], [8.095, 9.594, 5.833], [8.754, 8.41, 8.398], [5.935, 3.63, 10.712], [4.268, 9.079, 10.912], [3.062, 2.739, 9.507], [2.573, 0.771, 5.802], [4.541, 2.48, 6.937], [5.128, 10.182, 5.966], [5.151, 7.969, 11.794], [0.84, 9.478, 16.827], [8.899, 8.872, 11.423], [7.873, 7.911, 12.27], [6.777, 4.745, 9.94], [6.525, 5.841, 12.913], [2.606, 4.578, 13.33], [2.708, 4.328, 9.423], [2.086, 3.123, 13.727], [2.347, 10.496, 7.238], [7.333, 9.105, 18.239], [4.578, 6.407, 7.716], [9.541, 3.515, 9.995], [0.393, 4.029, 10.678], [6.567, 6.319, 10.389], [9.324, 2.023, 10.678], [7.896, 7.128, 7.884], [5.435, 1.147, 6.648], [3.135, 2.264, 6.14], [9.962, 4.317, 6.929], [8.701, 10.334, 12.122], [4.354, 2.448, 8.543], [2.32, 7.533, 7.627], [6.473, 6.124, 5.958], [8.878, 5.3, 6.205], [1.109, 0.936, 5.121], [4.137, 8.508, 9.369], [0.96, 6.769, 8.102], [9.624, 3.639, 8.375], [4.681, 8.892, 6.852], [5.628, 5.337, 7.109], [1.776, 1.927, 8.923], [3.78, 10.468, 5.042], [10.499, 8.55, 11.531], [2.222, 5.723, 18.339], [1.064, 9.932, 9.514], [5.725, 5.724, 21.947], [6.98, 2.222, 23.528], [8.628, 4.046, 18.613], [6.028, 2.372, 19.817], [8.448, 5.726, 22.134], [5.726, 2.223, 21.946], [5.688, 0.473, 23.903], [3.379, 7.438, 18.653], [5.686, 7.479, 23.903], [1.97, 2.435, 18.11], [0.659, 8.529, 15.573], [9.668, 2.323, 18.421], [0.433, 3.975, 23.895], [9.564, 7.474, 22.421], [9.813, 0.376, 20.235], [1.865, 7.535, 20.114], [4.339, 9.529, 18.984], [3.152, 0.491, 18.112], [6.093, 9.112, 19.83], [6.982, 9.221, 23.528], [1.565, 0.428, 16.582], [3.2, 2.225, 22.143], [5.728, 9.22, 21.945], [9.563, 3.974, 22.42], [0.434, 0.474, 23.896], [7.217, 7.366, 19.995], [8.45, 9.224, 22.135], [4.656, 4.068, 20.274], [3.532, 9.655, 14.4], [4.312, 7.477, 22.433], [7.323, 5.674, 18.115], [8.13, 7.473, 23.951], [2.875, 3.975, 23.955], [6.896, 2.594, 17.927], [5.687, 3.977, 23.903], [1.842, 3.943, 20.106], [8.127, 3.974, 23.947], [1.725, 9.223, 23.528], [9.843, 4.029, 20.285], [0.433, 7.474, 23.896], [1.968, 8.988, 17.997], [1.865, 0.448, 19.785], [6.035, 5.708, 19.859], [3.875, 3.478, 16.694], [0.692, 2.221, 19.768], [0.476, 5.718, 21.939], [9.828, 7.58, 20.134], [1.726, 5.722, 23.527], [6.982, 5.724, 23.528], [4.751, 5.743, 18.295], [4.274, 1.901, 19.074], [6.795, 0.533, 19.948], [9.563, 0.475, 22.422], [3.198, 9.227, 22.142], [2.874, 0.475, 23.958], [3.198, 5.726, 22.141], [0.473, 2.222, 21.94], [8.129, 0.473, 23.95], [4.314, 0.475, 22.434], [7.479, 2.368, 15.308], [8.547, 7.379, 18.357], [0.679, 9.222, 19.841], [5.669, 2.675, 16.01], [4.314, 3.977, 22.431], [4.679, 7.386, 20.29], [3.332, 3.969, 18.621], [10.232, 3.02, 15.844], [0.475, 9.22, 21.94], [8.446, 2.224, 22.134], [1.727, 2.224, 23.527], [2.872, 7.475, 23.956], [0.772, 5.734, 19.82], [9.126, 0.309, 15.886], [4.005, 7.755, 16.787], [8.457, 0.505, 18.23], [4.912, 10.472, 14.945], [10.068, 9.306, 17.95], [5.104, 1.64, 14.252], [8.402, 8.972, 14.888], [5.877, 6.618, 16.448], [2.26, 5.64, 14.483], [9.124, 1.943, 15.102], [7.246, 4.017, 20.105], [8.047, 7.466, 16.329], [6.411, 9.58, 14.957], [2.808, 7.678, 14.926], [4.646, 0.769, 16.588], [1.809, 2.629, 15.761], [4.956, 10.495, 11.154], [4.808, 6.74, 14.522], [9.868, 5.689, 18.312], [5.966, 4.62, 15.257], [5.052, 2.063, 11.906]]}, "structure_after_r2SCAN": {"cell_angstrom": [10.5, 10.5, 29.0], "elements": "O O Si O O O O O O O Si O O O Si Si O O Si Si O O Si Si O O Si O Si Si O Si Si Si Si Si O Si Si O Si O Si O O O O O Si O O O O O O Si O O O O O O O Si O O Si O O O O O O Hf Hf Hf O O O Hf O O O O O Hf O O O Hf Hf Hf O O O Hf O O O O O Hf O O O O O O O Hf O O O O Hf O Hf O O Hf Hf O O O Hf O O O O O Hf O Hf Hf Hf Hf O Hf O O O Hf O Hf O O Dy Ge O O Dy Dy O Ge O O O Dy O Dy O O O O Dy", "tags": "101000101101001011110110100000111000111111111010111100001000001000010111221122212111221111121222212112122121221211111212211122222221111211122221111111111111111111111", "positions_angstrom": [[8.481, 8.874, 9.908], [10.096, 2.97, 5.966], [1.19, 9.706, 11.101], [10.276, 7.886, 8.089], [8.275, 9.634, 7.446], [0.673, 5.413, 7.208], [8.355, 4.58, 10.359], [6.567, 9.819, 5.301], [1.116, 6.387, 9.678], [0.709, 0.59, 11.823], [7.968, 6.648, 6.315], [2.264, 5.383, 11.836], [10.433, 0.871, 7.511], [6.603, 4.826, 8.307], [6.451, 7.175, 11.76], [10.237, 1.318, 5.956], [4.102, 4.277, 13.332], [9.602, 2.139, 13.341], [9.747, 1.271, 11.986], [1.633, 5.035, 10.386], [8.426, 7.992, 5.459], [3.275, 2.466, 11.033], [5.066, 5.509, 13.802], [3.906, 7.888, 7.865], [2.663, 9.149, 11.426], [9.047, 0.356, 5.332], [1.273, 0.52, 8.342], [5.052, 3.951, 6.486], [8.095, 9.594, 5.833], [8.754, 8.41, 8.398], [5.9, 3.861, 10.739], [4.239, 9.17, 10.828], [3.061, 2.763, 9.496], [2.573, 0.771, 5.802], [4.541, 2.48, 6.937], [5.128, 10.182, 5.966], [5.158, 8.12, 11.714], [0.389, 9.92, 16.324], [8.913, 8.961, 11.438], [7.822, 8.066, 12.305], [6.807, 4.878, 9.929], [6.291, 6.003, 12.871], [2.414, 4.537, 13.235], [2.663, 4.342, 9.352], [1.72, 3.128, 13.487], [2.347, 10.496, 7.238], [6.814, 9.458, 17.688], [4.578, 6.407, 7.716], [9.528, 3.564, 9.984], [0.387, 4.054, 10.688], [6.684, 6.486, 10.341], [9.276, 2.076, 10.658], [7.896, 7.128, 7.884], [5.435, 1.147, 6.648], [3.135, 2.264, 6.14], [9.962, 4.317, 6.929], [8.708, 10.437, 12.173], [4.354, 2.448, 8.543], [2.32, 7.533, 7.627], [6.473, 6.124, 5.958], [8.878, 5.3, 6.205], [1.109, 0.936, 5.121], [4.107, 8.52, 9.343], [0.96, 6.769, 8.102], [9.624, 3.639, 8.375], [4.681, 8.892, 6.852], [5.628, 5.337, 7.109], [1.787, 1.902, 8.971], [3.78, 10.468, 5.042], [10.502, 8.63, 11.589], [1.773, 6.13, 17.814], [1.026, 9.933, 9.505], [5.273, 6.156, 21.422], [6.527, 2.654, 23.003], [8.27, 4.479, 17.923], [5.57, 2.756, 19.248], [7.996, 6.158, 21.608], [5.273, 2.655, 21.421], [5.235, 0.905, 23.378], [2.932, 7.865, 18.176], [5.234, 7.911, 23.377], [1.454, 2.93, 17.618], [0.12, 8.979, 15.074], [9.177, 2.697, 18.002], [-0.019, 4.407, 23.369], [9.112, 7.906, 21.896], [9.341, 0.771, 19.753], [1.409, 7.965, 19.599], [3.809, 9.928, 18.53], [2.655, 0.948, 17.594], [5.596, 9.51, 19.322], [6.53, 9.653, 23.003], [0.992, 0.92, 16.127], [2.748, 2.657, 21.617], [5.276, 9.652, 21.42], [9.11, 4.406, 21.895], [-0.019, 0.906, 23.37], [6.765, 7.805, 19.541], [7.997, 9.656, 21.609], [4.249, 4.484, 19.754], [3.002, 9.734, 14.111], [3.86, 7.909, 21.907], [6.923, 6.157, 17.631], [7.677, 7.905, 23.426], [2.422, 4.407, 23.429], [6.382, 2.787, 17.25], [5.234, 4.409, 23.378], [1.428, 4.383, 19.633], [7.675, 4.406, 23.422], [1.272, 9.655, 23.003], [9.394, 4.5, 19.721], [-0.02, 7.906, 23.37], [1.505, 9.424, 17.475], [1.38, 0.888, 19.291], [5.636, 6.114, 19.328], [3.476, 3.692, 16.285], [0.234, 2.662, 19.283], [0.024, 6.15, 21.413], [9.386, 8.002, 19.63], [1.274, 6.154, 23.002], [6.529, 6.156, 23.003], [4.325, 6.195, 17.808], [3.76, 2.302, 18.652], [6.324, 0.927, 19.445], [9.111, 0.907, 21.897], [2.745, 9.659, 21.617], [2.421, 0.907, 23.432], [2.746, 6.158, 21.616], [0.02, 2.654, 21.415], [7.677, 0.905, 23.424], [3.862, 0.907, 21.908], [6.852, 2.974, 14.192], [8.128, 7.807, 17.893], [0.222, 9.667, 19.324], [5.175, 2.927, 15.467], [3.862, 4.409, 21.906], [4.236, 7.8, 19.793], [2.914, 4.407, 18.122], [9.322, 3.671, 15.651], [0.022, 9.652, 21.415], [7.994, 2.656, 21.609], [1.274, 2.656, 23.001], [2.42, 7.907, 23.43], [0.34, 6.149, 19.304], [8.276, 0.901, 15.486], [3.486, 8.112, 16.296], [7.952, 0.897, 17.779], [4.408, 10.486, 14.689], [9.596, 9.762, 17.438], [4.783, 1.529, 13.913], [8.001, 9.405, 14.51], [5.509, 7.244, 15.967], [1.814, 5.484, 14.426], [8.439, 2.51, 14.676], [6.818, 4.358, 19.398], [7.796, 7.838, 15.862], [5.836, 9.446, 14.793], [2.308, 7.773, 14.532], [4.206, 0.955, 16.23], [1.042, 3.299, 15.394], [4.944, 10.584, 10.959], [4.286, 6.862, 14.126], [9.486, 6.119, 17.754], [5.635, 5.04, 15.245], [5.161, 2.1, 11.748]]}, "notes_on_the_results": {"known_limit": "Where our DFT code holds a lanthanide's 4f shell in the core, it uses pslibrary's PAW files with an added f projector. That projector was set by agreement with VASP, so a repeat in VASP isn't wholly independent. "}, "run_times": ["melt and quench of 2 cells with the learned potential PET-MAD, 64 runs (165 atoms): 2,456 to 5,057 s each on 4 vCPUs (AMD EPYC, Intel Xeon).", "r²SCAN relaxation in our DFT code, 128 runs (165 atoms): 150 to 1,393 s each on 16 vCPUs (AMD EPYC, Intel Xeon).", "HSE06 single point in our DFT code, 3 runs (165 atoms): 461 to 1,679 s each on 16 vCPUs (AMD EPYC, Intel Xeon)."]}